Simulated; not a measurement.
{"formula": "GdTiO3", "space_group": "Pnma", "property": "vacancy", "of": {"defect": "Gd vacancy", "charge": 0}, "method": {"name": "r²SCAN+U (U = 1.4 eV on Ti) supercell, relaxed in a fixed cell", "program": "dft"}, "notes": ["It is in a ferrimagnetic supercell of 80 atoms that repeats every 10.8 Å.", "In the compound the chemical potential of Gd is at most its element's, and wherever it is lower, the vacancy costs less by as much.", "Only the neutral defect was calculated, though in a crystal with a gap a charged one may cost less.", "The remaining notes are on the crystal's structure and ground state.", "In our tests on oxides, the gap in r²SCAN with a U missed measured ones by 0.5 eV on average, and was about as often too wide as too narrow.", "r²SCAN+U can choose the wrong magnetic order, or give one to a crystal that really has none."], "caution": "The crystal's structure or ground state is in some doubt; see the notes after the results.", "values": {"formation_energy_with_its_atom_put_in_its_element_eV": 4.07, "element_as": "ferromagnetic hcp Gd (space group P6_3/mmc)", "change_of_net_moment_muB": -4.0}, "structure": {"cell": {"a": 5.747, "b": 7.658, "c": 5.39}, "sites": [["Gd", "4c", 0.0733, 0.25, 0.4778], ["Ti", "4a", 0, 0, 0], ["O", "4c", 0.4643, 0.25, 0.6157], ["O", "8d", 0.1921, 0.5551, 0.6933]], "relaxed_in": "r²SCAN+U (U = 1.4 eV on Ti)", "starting_structure": "a calculated one from the Materials Project"}, "ground_state": {"method": "r²SCAN+U", "program": "dft", "energy_above_hull_meV_per_atom": 0, "magnetic_order": "ferrimagnetic"}, "notes_on_the_results": {"notes": ["Relaxing moves the nearest atoms: 8 O by 0.04 to 0.21 Å outwards.", "The crystal's gap in r²SCAN+U is 1.10 eV, and the vacancy leaves 1.0 empty states in it, about 0.8 eV above the valence band. Further empty levels lie down to about 0.2 eV under the conduction band.", "If Gd's charge in the crystal is +3, as was assumed, its vacancy leaves three holes. A U can hold them on single atoms, so relaxations were started with them on chosen atoms, and with none chosen. In the lowest, they go mainly to 1 Ti at 3.1 Å, 1 Ti at 3.2 Å and 1 Ti at 3.4 Å from the empty site. The moment within those atoms' spheres is 0.1 μB, against 0.7 in the crystal. Of the three starts, one ended in that state. The start on 1 Ti at 3.1 Å and 2 Ti at 3.2 Å ended with them on 2 Ti at 3.2 Å and 1 Ti at 3.4 Å, at about the same energy. The start on 1 Ti at 3.1 Å, 1 Ti at 3.2 Å and 1 Ti at 6.2 Å ended with them on 2 Ti at 3.2 Å and 1 Ti at 3.4 Å, at about the same energy. No start put a lone hole on a single anion. Other placements may be lower.", "A learned potential (PET-OMat) gave DFT its first guess, and found no other low minimum by pushing the atoms around this vacancy. Two further starting structures for DFT had a new bond between two of the vacancy's anions. One of those gave the lowest form, though those anions moved apart again. Also relaxed: the same site from its first guess, 0.05 eV higher (its largest move is O's 0.30 Å); the same site from a starting structure with bonded anions, 0.11 eV higher (its largest move is O's 0.23 Å).", "The remaining notes are on the crystal's structure and ground state.", "The lowest calculated mixture of competing phases rests on the fitted energy of Ti, with which that metal's compounds are usually off by 0.1 eV for each of its atoms, and seldom by over 0.3. Alloys and other metal-rich compounds of Ti are left out in r²SCAN+U, and one of them might lower the mixture."]}, "run_times": {"this_property": ["The learned potential PET-OMat, relaxations of a supercell with a vacancy (79 atoms, 1 defect position): 59 s on 16 vCPUs (AMD EPYC).", "r²SCAN+U relaxation in a fixed cell, 10 runs (8 k-points, spin-polarised): from 2.3 min (80 atoms, 5 steps) to 15 min (79 atoms, 10 steps) on 16 vCPUs (AMD EPYC), summing to 63 min.", "r²SCAN+U single point, 2 runs (20 atoms, spin-polarised): 20 s (32 k-points) and 28 s (64 k-points) on 4 vCPUs (AMD EPYC).", "r²SCAN+U single point, 3 runs (79 atoms, 16 k-points, spin-polarised): 96 s to 2.7 min each on 16 vCPUs (AMD EPYC), summing to 6.6 min.", "Together these used 19 vCPU-hours.", "Its runs, timed or not, include those on the perfect crystal, but not any shared ones behind its element's energy."]}}